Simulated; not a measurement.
{"formula": "Ba2PdSn", "space_group": "R3m", "property": "one free layer's structure and bands, and the energy to peel it off the crystal", "method": {"name": "r²SCAN+rVV10", "program": "dft", "known_error": "In our tests its exfoliation energies lay within the wide scatter of measurements for three crystals and 35% under the one measurement for a fourth, and of gapless layers only graphene has been compared, whose work function it put 0.3 eV too low."}, "notes": ["The layer's values leave out spin–orbit coupling.", "The layer was relaxed with about 14 Å of vacuum between its images, keeping its symmetry, and wasn't tested for distortions or unstable vibrations. Its cell is converged to about 0.3% by its stress, with any steps made between relaxations in fixed cells.", "The space group and the ground state are the bulk crystal's, as are the sizes of the errors in the later notes, though their warnings about the method hold for the layer too."], "caution": "Some of these results are doubtful; see the notes after them.", "structure": {"free_layer": {"layer_group_in_its_standard_setting": "p-6m2", "cell": {"a": 4.8, "b": 4.8, "gamma": 120.0}, "columns": ["element", "x", "y", "height_Å"], "atoms": [["Ba", 0.0, 0.0, -2.019], ["Ba", 0.0, 0.0, 2.019], ["Pd", 0.3333, 0.6667, 0.0], ["Sn", 0.6667, 0.3333, 0.0]], "relaxed_in": "r²SCAN+rVV10"}, "bulk_crystal": {"cell": {"a": 4.73, "c": 26.259}, "sites": [["Ba", "3a", 0, 0, 0], ["Ba", "3a", 0, 0, 0.1623], ["Pd", "3a", 0, 0, 0.4142], ["Sn", "3a", 0, 0, 0.7481]], "relaxed_in": "r²SCAN+rVV10", "starting_structure": "a calculated one from the Alexandria database"}}, "values": {"exfoliation_energy_meV_per_Å2": 24.7, "exfoliation_energy_meV_per_atom": 119, "layer_band_gap_eV": 0.0, "layer_work_function_eV": 2.39, "layer_magnetic_order": "none", "layer_thickness_between_outermost_nuclei_Å": 4.04, "layer_strain_when_freed_percent": 1.5, "layer_spacing_in_the_crystal_Å": 8.75, "shortest_contact_between_layers_Å": 5.26}, "ground_state": {"method": "r²SCAN+rVV10", "program": "dft", "energy_above_hull_meV_per_atom": 126, "magnetic_order": "ferromagnetic", "kind_of_order_is_decided_in_this_method": false}, "notes_on_the_results": {"notes": ["Those differ slightly, which adds to the error of any difference between the runs, and can by itself fail a check.", "The crystal's moments died in the free layer, and its values are without them. A run can lose moments even where they would lower its energy, so the layer may still be magnetic.", "The shortest contact between the crystal's layers is Ba–Ba, which may be partly a chemical bond, unlike those in the van der Waals crystals of our tests.", "The remaining notes are on the crystal's structure and ground state.", "The magnetic order is undecided, since no order with opposed spins was tried. DFT often gives a metal weak moments that the real one lacks, so this one's may not be real."]}, "run_times": {"this_property": ["r²SCAN+rVV10 single point, 2 runs (4 atoms, 1,152 k-points, spin-polarised): 70 to 93 s each on 16 vCPUs (AMD EPYC).", "r²SCAN+rVV10 single point, 4 runs (4 atoms, 144 k-points, cell with vacuum): from 31 s to 1.9 min (spin-polarised) on 4 vCPUs (AMD EPYC), summing to 5.5 min.", "r²SCAN+rVV10 relaxation in a fixed cell, 3 runs (4 atoms, 144 k-points, spin-polarised, cell with vacuum): from 52 s to 1.7 min (both of those: 3 steps) on 16 vCPUs (AMD EPYC), summing to 3.5 min.", "r²SCAN+rVV10 single point with band energies, 3 runs (4 atoms, 144 k-points, cell with vacuum): from 41 s (bands at 24 k-points) to 65 s (bands at 78 k-points) on 4 vCPUs (AMD EPYC), summing to 2.5 min.", "r²SCAN+rVV10 single point with band energies (4 atoms, 144 k-points, bands at 206 k-points, cell with vacuum): 22 s on 16 vCPUs (AMD EPYC).", "Together these used 2.3 vCPU-hours."]}}